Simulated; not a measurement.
{"formula": "FeCoIr2", "space_group": "I-4m2", "property": "Mössbauer parameters", "of": {"nucleus": "193Ir"}, "method": {"name": "r²SCAN", "program": "dft", "known_error": "These runs use the DFT code's usual PAW data, as the ground state did."}, "notes": ["The hyperfine field rests on the calculated magnetic order, leaves out its orbital and dipolar parts, which can be as large, and isn't given as a value. It has hardly been tested at this nucleus, and may be several times off.", "Spin–orbit coupling is left out, which can move the gradients at and beside Ir. In our tests it moved some heavy elements' by next to nothing, and Bi's in Bi₂Se₃ by over half.", "The gradients are those of the magnetic state, whose order, uneven filling of the orbitals or slight distortion can give a site a gradient or an asymmetry that the structure's symmetry forbids.", "The remaining notes are on the crystal's structure and ground state.", "r²SCAN puts the magnetic metals Cr, Fe and Co too low in energy beside many of their compounds, so one that has been made can seem unstable, most of all where that element is among its competing phases.", "r²SCAN can give a metal moments that are too large, or that the real one lacks, and can choose the wrong order."], "caution": "The crystal's structure or ground state is in some doubt; see the notes after the results.", "structure": {"cell": {"a": 3.71, "c": 7.499}, "sites": [["Fe", "2a", 0, 0, 0], ["Co", "2c", 0, 0.5, 0.25], ["Ir", "2b", 0, 0, 0.5], ["Ir", "2d", 0, 0.5, 0.75]], "relaxed_in": "r²SCAN", "starting_structure": "a calculated one from the Alexandria database"}, "values": {"sites": {"Ir1": {"isomer_shift_mm_per_s": 0.71, "quadrupole_splitting_mm_per_s": -0.57, "Vzz_1e21_V_per_m2": -3.68, "asymmetry": 0, "Vzz_axis": "along c", "contact_hyperfine_field_T": null}, "Ir2": {"isomer_shift_mm_per_s": 0.65, "quadrupole_splitting_mm_per_s": -0.4, "Vzz_1e21_V_per_m2": -2.6, "asymmetry": 0, "Vzz_axis": "along c", "contact_hyperfine_field_T": null}}, "mean_isomer_shift_mm_per_s": 0.68}, "ground_state": {"method": "r²SCAN", "program": "dft", "energy_above_hull_meV_per_atom": 101, "magnetic_order": "ferromagnetic", "kind_of_order_is_decided_in_this_method": false}, "notes_on_the_results": {"notes": ["The parameters are for atoms at rest. Velocities are for the γ ray of 73 keV. The splitting has the sign of eQVzz, for the ground level's tabulated quadrupole moment Q of +751 mb (Stone, IAEA, INDC(NDS)-0833, 2021). A site's number counts its element's sites in the structure's order.", "At Ir1 the calculation gives a contact hyperfine field of −86.5 T, counted as positive along the crystal's net spin moment.", "At Ir2 the calculation gives a contact hyperfine field of −100.8 T, counted as positive along the crystal's net spin moment.", "By Löwdin's projections in the DFT code, Ir1's d orbitals hold 7.99 electrons, and dxy + dx²−y² − (dxz + dyz)/2 − dz² is +0.08, with z along the axis of Vzz; Ir2's d orbitals hold 8.00 electrons, and dxy + dx²−y² − (dxz + dyz)/2 − dz² is +0.06, with z along the axis of Vzz. These counts move charge from anions to cations, so they compare only between sites with like neighbours, and to about 0.03 electron. A positive imbalance makes Vzz more positive, but uneven p orbitals, which aren't counted, often outweigh it.", "The isomer shift is against Ir metal, from the density at the nucleus by a straight line that is fitted to the measured shifts of 7 sites. So few sites make the known error itself unsure, and five of them are complex ions, which we calculated in salts of our own choice.", "The remaining notes are on the crystal's structure and ground state.", "The magnetic order is undecided, since the lowest states are too close to rank with confidence."]}, "run_times": {"this_property": ["r²SCAN single point with electric field gradients (4 atoms, 21,296 k-points, spin-polarised): 69 s on 16 vCPUs (Intel Xeon).", "r²SCAN single point with electric field gradients on a coarser k-mesh as a check (4 atoms, 7,776 k-points, spin-polarised): 87 s on 4 vCPUs (Intel Xeon).", "r²SCAN single point (4 atoms, 4,800 k-points, spin-polarised): 3.1 min on 4 vCPUs (AMD EPYC).", "Together these used 36 vCPU-minutes."]}}